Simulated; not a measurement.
{"formula": "BeAs2", "space_group": "C2/c", "property": "point defect", "of": {"defect": "As vacancy", "site": ["As", "4e", 0, 0.0746, 0.25]}, "method": {"name": "DD-RSH-CAM supercell at one k-point, with the atoms held where r²SCAN left them after a search in PBEsol, and corrected for its size", "program": "VASP 6.6.1, with our DFT code for the band gap and the permittivities, and pydefect 0.10.1 for the correction", "known_error": "This sort of defect wasn't checked systematically, but donors' levels deeper than 0.1 eV were 0.4 eV from measured ones on average, and anion vacancies' 0.2 eV."}, "caution": "Some of these results are doubtful; see the notes after them.", "values": {"host_band_gap_eV": 1.0, "stable_charges": [1, 0], "further_charges_may_be_stable": true, "transition_levels": [{"charges": "+1/0", "above_valence_band_eV": 0.41, "below_conduction_band_eV": 0.59}]}, "structure": {"cell": {"a": 10.694, "b": 10.692, "c": 8.369, "beta": 108.61}, "sites": [["Be", "8f", 0.0826, 0.1862, 0.0755], ["Be", "8f", 0.17, 0.4389, 0.4242], ["As", "4e", 0, 0.0746, 0.25], ["As", "4e", 0, 0.5503, 0.25], ["As", "8f", 0.0798, 0.3125, 0.5705], ["As", "8f", 0.1691, 0.0627, 0.9273], ["As", "8f", 0.2381, 0.3122, 0.2504]], "relaxed_in": "r²SCAN", "starting_structure": "a guess, made by putting other elements into another crystal's structure, and relaxing or resizing it with learned potentials"}, "ground_state": {"method": "r²SCAN", "program": "our DFT code", "energy_above_hull_meV_per_atom": 0, "magnetic_order": "none"}, "notes_on_the_results": {"notes": ["Charges from +3 to −1 were calculated, in a supercell of 48 atoms whose images lie 9.9 Å apart. There, at one mean-value k-point, away from Γ, VASP relaxed 17 defect structures with PBEsol, and then, with r²SCAN, the best at each charge that the defect held. A relaxation stops, often at its first step in the second functional, once it is predicted to gain under 4 meV more in the first or 8 meV in the second, and that gain is counted. One that runs out of steps may have up to 50 meV left. The size correction (after Kumagai and Oba) uses a static permittivity of 11.5 to 12.0 by axis. Of three sites it is on the one that is lowest at a charge of +1, by 0.22 and 0.22 eV in PBEsol. Its other charges were started only there, and on another site its levels may differ. Of the five sites that As has, only three were calculated.", "VASP then ran DD-RSH-CAM on three of the defect's structures and on the perfect cell, with the atoms held. Those are the states that were stable in r²SCAN or might become so, and the hybrid hasn't tested any other charge. The valence-band top is the perfect cell's highest level, moved by r²SCAN's step from its k-point to the true top, and the gap of 1.0 eV is DD-RSH-CAM's by our DFT code. DD-RSH-CAM's share of exact exchange falls from 100% at short range to 9% at long range, which is the inverse of the crystal's electronic permittivity, and is half way between at 0.4 Å.", "A carrier is widely spread in the hybrid. In so small a cell its exchange with itself and the size correction then make its level too deep, so that isn't settled.", "A charge of −1 isn't counted, since its last carriers are probably the band's own, which only so small a cell holds near the defect.", "As the Fermi level rises through the gap, the defect's charge seems to go from +1 to 0, then −1. (+1/0) lies 0.41 eV above the valence-band top and 0.59 eV below the conduction-band bottom. (0/−1) isn't settled, and came out 0.97 eV above the valence-band top and 0.04 eV below the conduction-band bottom.", "Counting from the valence-band top, the study from r²SCAN's energies, in HSE06's gap of 1.0 eV, has (+1/0) at 0.54 eV. That puts (+1/0) 0.47 eV below HSE06's conduction-band bottom.", "At a charge of +1, its 2 nearest Be (at first 2.27 Å away) move about 0.45 Å outwards, and its 2 nearest As (at first 2.43 Å away) move about 0.35 Å inwards. At a charge of 0, with one unpaired electron and 61% of the atoms' spin on two As, its 2 nearest Be (at first 2.27 Å away) move about 0.4 Å outwards, and its 2 nearest As (at first 2.43 Å away) move about 0.25 Å inwards. At a charge of −1, its 2 nearest Be (at first 2.27 Å away) move about 0.3 Å outwards, and its 2 nearest As (at first 2.43 Å away) move about 0.25 Å inwards.", "At a charge of −1 a carrier has a wide orbital, which in so small a cell gains up to 0.17 eV too much by exchange with itself, so it may be bound that much less.", "The study in r²SCAN has these doubts, which the hybrid hasn't tested. A separate search, for the crystal's doping limits, found this defect lower, with a formation energy at the valence-band top of 3.01 eV at a charge of −1, though perhaps on another site. So a stable charge or a level may be missing or wrong here.", "The remaining notes are on the crystal's structure and ground state.", "At its size, the gap in r²SCAN is typically 20 to 40% too narrow, by our tests, and can be under half the real one."]}, "run_times": {"this_property": ["Our DFT code, r²SCAN DFPT permittivity and Born charges with their ground state (24 atoms, 100 k-points, further k-points of its own for the field's response): 4.5 min on 16 vCPUs (AMD EPYC).", "Our DFT code, RPA@r²SCAN dielectric matrix at one q-point with its ground state (24 atoms, 1 k-point, 1,892 empty bands, 150 eV screening cutoff): 43 s on 16 vCPUs (AMD EPYC).", "Our DFT code, DD-RSH-CAM single point (24 atoms, 45 k-points): 3.5 min on 32 vCPUs (AMD EPYC).", "Our DFT code, DD-RSH-CAM's screened stand-in single point with band energies, 2 runs (24 atoms, 45 k-points): 3.8 min (bands at 1 k-point) and 4.5 min (bands at 2 k-points) on 32 vCPUs (AMD EPYC).", "Our DFT code, r²SCAN single point (24 atoms, 18 k-points): 17 s on 4 vCPUs (AMD EPYC).", "Our DFT code, HSE06 single point with band energies, 2 runs (24 atoms, 45 k-points): 4.1 min (bands at 2 k-points) and 4.5 min (bands at 1 k-point) on 32 vCPUs (AMD EPYC).", "Our DFT code, r²SCAN single point with band energies (24 atoms, 45 k-points, bands at 4 k-points): 12 s on 16 vCPUs (AMD EPYC).", "Our DFT code, r²SCAN DFPT Γ-point phonons, permittivity and Born charges with their ground state (24 atoms, 100 k-points, further k-points of its own for the field's response): 5.8 min on 16 vCPUs (AMD EPYC).", "pydefect, finite-size charge corrections, 19 runs: 2 to 3 s each on 4 vCPUs, summing to 40 s.", "Its runs, timed or not, include those on the perfect crystal, and the semilocal search for the defect's structures."]}}